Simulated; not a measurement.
{"formula": "EuTmCuS3", "space_group": "Cmcm", "property": "infrared spectrum", "method": {"name": "PBEsol+U (U = 8.8 eV on Eu), from the harmonic vibrations at Γ and the Born charges", "program": "our DFT code", "known_error": "In our tests of r²SCAN on 200 measured infrared and Raman lines of 41 crystals, half of the frequencies were within 1.6% and nine in ten within 7%, soft ones worst, but no intensity was compared with a measurement; none of those tests used our PAW files with 4f in the core or was on a magnet or was in PBEsol+U."}, "notes": ["By symmetry, the optical modes are 5Ag + 4B1g + B2g + 5B3g, seen in Raman spectra alone; 6B1u + 6B2u + 4B3u, seen in infrared spectra alone; and 2Au, seen in neither.", "Only a few kinds of bond are examined in naming a mode's motion, so it may also stretch others.", "The lines are at their harmonic, transverse frequencies. Stability away from Γ wasn't calculated. Intensities are areas, averaged over directions and for a mole of the formula as it's written. A relative one has the largest as 100, and is null where symmetry forbids the line. Brackets give the direction of the field that is absorbed. Only the main shares of the kinetic energy are given.", "The remaining notes are on the crystal's structure and ground state.", "Tm is calculated as trivalent, with its 4f electrons held in the core, so their moment and levels are left out. Its PAW file is pslibrary's, regenerated with an added f projector that was set by agreement with VASP.", "r²SCAN can make the volume of a compound of divalent Eu 5% too small. Tm's empty 4f level may really lie below the conduction band, and narrow the gap.", "r²SCAN puts europium's filled 4f states too high, so the real gap may be much wider than r²SCAN's.", "r²SCAN can choose the wrong magnetic order, or give one to a crystal that really has none."], "caution": "The crystal's structure or ground state is in some doubt; see the notes after the results.", "values": {"infrared_active_lines": 16, "strongest_line_cm-1": 196, "its_intensity_km_per_mol": 654, "total_intensity_km_per_mol": 1929, "highest_polar_longitudinal_frequency_cm-1": 298, "lines": [{"frequency_cm-1": 47, "symmetry": "B1u (∥ c)", "relative_intensity": 2, "raman_active": false, "kinetic_energy": "Tm 42%, Eu 42%"}, {"frequency_cm-1": 63, "symmetry": "B3g", "relative_intensity": null, "raman_active": true, "kinetic_energy": "Eu 93%"}, {"frequency_cm-1": 66, "symmetry": "B1g", "relative_intensity": null, "raman_active": true, "kinetic_energy": "Eu 75%, Cu 18%"}, {"frequency_cm-1": 67, "symmetry": "Au", "relative_intensity": null, "raman_active": false, "kinetic_energy": "Tm 87%"}, {"frequency_cm-1": 71, "symmetry": "Ag", "relative_intensity": null, "raman_active": true, "kinetic_energy": "Eu 68%, Cu 22%"}, {"frequency_cm-1": 83, "symmetry": "B3u (∥ a)", "relative_intensity": 0, "raman_active": false, "kinetic_energy": "Tm 50%, Eu 41%"}, {"frequency_cm-1": 97, "symmetry": "B1u (∥ c)", "relative_intensity": 3, "raman_active": false, "kinetic_energy": "Tm 59%, Eu 25%"}, {"frequency_cm-1": 98, "symmetry": "B3u (∥ a)", "relative_intensity": 2, "raman_active": false, "kinetic_energy": "Cu 69%, Eu 23%"}, {"frequency_cm-1": 100, "symmetry": "B1g", "relative_intensity": null, "raman_active": true, "kinetic_energy": "Cu 71%, Eu 23%"}, {"frequency_cm-1": 110, "symmetry": "B2u (∥ b)", "relative_intensity": 6, "raman_active": false, "kinetic_energy": "Cu 60%, Tm 23%"}, {"frequency_cm-1": 114, "symmetry": "B2u (∥ b)", "relative_intensity": 11, "raman_active": false, "kinetic_energy": "Eu 64%, Tm 28%"}, {"frequency_cm-1": 115, "symmetry": "B3g", "relative_intensity": null, "raman_active": true, "kinetic_energy": "Cu 78%, S 18%"}, {"frequency_cm-1": 115, "symmetry": "B1u (∥ c)", "relative_intensity": 10, "raman_active": false, "kinetic_energy": "Cu 48%, Tm 34%, S 17%"}, {"frequency_cm-1": 116, "symmetry": "Ag", "relative_intensity": null, "raman_active": true, "kinetic_energy": "Cu 57%, Eu 30%"}, {"frequency_cm-1": 132, "symmetry": "B2u (∥ b)", "relative_intensity": 0, "raman_active": false, "kinetic_energy": "Tm 91%"}, {"frequency_cm-1": 194, "symmetry": "Au", "relative_intensity": null, "raman_active": false, "kinetic_energy": "S 87%"}, {"frequency_cm-1": 196, "symmetry": "B3u (∥ a)", "relative_intensity": 100, "raman_active": false, "kinetic_energy": "S 82%"}, {"frequency_cm-1": 207, "symmetry": "B1u (∥ c)", "relative_intensity": 72, "raman_active": false, "kinetic_energy": "S 76%"}, {"frequency_cm-1": 223, "symmetry": "B2g", "relative_intensity": null, "raman_active": true, "kinetic_energy": "S 100%"}, {"frequency_cm-1": 224, "symmetry": "B1g", "relative_intensity": null, "raman_active": true, "kinetic_energy": "S 97%"}, {"frequency_cm-1": 238, "symmetry": "B3g", "relative_intensity": null, "raman_active": true, "kinetic_energy": "S 90%"}, {"frequency_cm-1": 244, "symmetry": "B2u (∥ b)", "relative_intensity": 61, "raman_active": false, "kinetic_energy": "S 74%, Tm 15%"}, {"frequency_cm-1": 246, "symmetry": "B1u (∥ c)", "relative_intensity": 14, "raman_active": false, "kinetic_energy": "S 78%"}, {"frequency_cm-1": 252, "symmetry": "Ag", "relative_intensity": null, "raman_active": true, "kinetic_energy": "S 80%, Cu 20%", "motion": "stretches Cu–S"}, {"frequency_cm-1": 262, "symmetry": "B1g", "relative_intensity": null, "raman_active": true, "kinetic_energy": "S 89%", "motion": "stretches Cu–S"}, {"frequency_cm-1": 264, "symmetry": "B3u (∥ a)", "relative_intensity": 6, "raman_active": false, "kinetic_energy": "S 89%", "motion": "stretches Cu–S"}, {"frequency_cm-1": 269, "symmetry": "Ag", "relative_intensity": null, "raman_active": true, "kinetic_energy": "S 99%"}, {"frequency_cm-1": 274, "symmetry": "B2u (∥ b)", "relative_intensity": 0, "raman_active": false, "kinetic_energy": "S 85%"}, {"frequency_cm-1": 277, "symmetry": "B1u (∥ c)", "relative_intensity": 6, "raman_active": false, "kinetic_energy": "S 87%", "motion": "stretches Cu–S"}, {"frequency_cm-1": 279, "symmetry": "B3g", "relative_intensity": null, "raman_active": true, "kinetic_energy": "S 87%", "motion": "stretches Cu–S"}, {"frequency_cm-1": 283, "symmetry": "B2u (∥ b)", "relative_intensity": 0, "raman_active": false, "kinetic_energy": "S 97%", "motion": "stretches Cu–S"}, {"frequency_cm-1": 302, "symmetry": "Ag", "relative_intensity": null, "raman_active": true, "kinetic_energy": "S 99%"}, {"frequency_cm-1": 308, "symmetry": "B3g", "relative_intensity": null, "raman_active": true, "kinetic_energy": "S 99%"}]}, "structure": {"cell": {"a": 3.875, "b": 12.784, "c": 10.035}, "sites": [["Eu", "4c", 0, 0.2502, 0.25], ["Tm", "4a", 0, 0, 0], ["Cu", "4c", 0, 0.5265, 0.25], ["S", "4c", 0, 0.9222, 0.25], ["S", "8f", 0, 0.3627, 0.568]], "relaxed_in": "r²SCAN", "starting_structure": "a calculated one from the Materials Project"}, "ground_state": {"method": "r²SCAN", "program": "our DFT code", "energy_above_hull_meV_per_atom": 0, "magnetic_order_without_the_4f_moments_of_Tm": "ferromagnetic", "kind_of_order_is_decided_in_this_method": false}, "notes_on_the_results": {"notes": ["In r²SCAN the gap is under 0.3 eV, so the crystal was relaxed again in PBEsol+U, with a U of 8.8 eV on Eu. These results are for that crystal, and the structure that is given is the one from which it began. The new cell is 2.6% smaller, and its gap on the k-mesh is 0.97 eV.", "The Born charges, as means over directions and each element's atoms, are 2.86 for Eu, 3.82 for Tm, 0.22 for Cu and −2.30 for S. A line's dipole needn't follow from the mean Born charges, since their principal values run from 2.48 to 4.60 for Tm and from −2.90 to −1.77 for S.", "The remaining notes are on the crystal's structure and ground state.", "The magnetic order is undecided, since the lowest states are too close to rank with confidence."]}, "run_times": {"this_property": ["Our DFT code, PBEsol+U single point, 3 runs (12 atoms, spin-polarised): from 23 s (48 k-points) to 91 s (192 k-points) on 4 vCPUs (AMD EPYC), summing to 3.1 min.", "Our DFT code, PBEsol+U relaxation (12 atoms, 48 k-points, spin-polarised, 9 steps): 2.6 min on 4 vCPUs (AMD EPYC).", "Our DFT code, PBEsol+U relaxation (12 atoms, 96 k-points, spin-polarised, 2 steps): 22 s on 16 vCPUs (AMD EPYC).", "Our DFT code, PBEsol+U single point with band energies (12 atoms, 160 k-points, bands at 118 k-points, spin-polarised): 43 s on 16 vCPUs (AMD EPYC).", "Our DFT code, PBEsol+U single point with band energies (12 atoms, 160 k-points, bands at 17 k-points, spin-polarised): 68 s on 4 vCPUs (AMD EPYC).", "Our DFT code, PBEsol+U DFPT Γ-point phonons, permittivity and Born charges with their ground state (12 atoms, 96 k-points, spin-polarised): 31 min on 16 vCPUs (AMD EPYC).", "Together these used 8.9 vCPU-hours."]}}